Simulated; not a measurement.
{"film": "amorphous InGaZnO₄ (cooled at 270 K/ps)", "defect": "one added H", "series": "Added H atoms in amorphous InGaZnO₄ (cooled at 270 K/ps), from site to site", "method": "Plane-wave PAW DFT in our DFT code, at the one k-point (¼, ¼, ¼) and at the film's own fixed lattice. r²SCAN found the structures, with the middle of a smooth cutoff at 330 eV in the searches and then at 540 eV. HSE06, DD-PBE0 and HISS are single points at those structures, at 510 eV. DD-PBE0 has 1/ε∞ = 0.279 of exact exchange, by the film's calculated ε∞, and HISS is a double range-separated hybrid. An even number of electrons was relaxed without spin, and then tested for a lower magnetic state in r²SCAN, but in the hybrids only at saddles with a narrow gap. \"HSE06, relaxed\" is no single point, but has each structure converged again in HSE06. At each charge DFT relaxed starting structures about the site, and for a full shell that stayed there a learned potential proposed more. The lowest form at the site was taken, which needn't be the lowest in the cell. Where hops were searched, it then settled, step by step, into any lower minimum that it reaches with its electrons kept, either over less than 0.2 eV or, if that minimum is no hop away, by a way no higher than its lowest hop. Values are for the settled form unless they say otherwise. H was searched throughout one sphere, of radius 3.5 Å about an O, so its forms lie at different places. At +1 it's a hydroxyl. At −1 it was searched as H⁻ on metal, and separately as a hydroxyl beside two electrons that metals trap within 4.2 Å of the H, and a level takes the lower of those in each method unless it says otherwise. That second search mostly began by drawing two metals together as the O between them made way. It had no learned potential, hops or settling, so how fast its form arises is unknown, and charge 0 wasn't started from it. A formation energy has the Fermi level at the conduction edge, counts O from ½O₂ and H from ½H₂ at rest, and has Kumagai and Oba's correction for a charge's images. A level (q/q′) is the Fermi level at which those charges tie. Levels are counted from the same method's conduction edge in the perfect cell, with its atoms at rest, so a negative one is in the gap and a positive one in the band. That edge is at Γ, from a 2×2×2 mesh. Electrons that spread over more than a quarter of the atoms are the band's, and give no value. Atoms' shares and charges, lengths and harmonic wavenumbers are r²SCAN's. A free energy adds the ideal gas and three modes for each atom that comes or goes, and no other change in the film's vibrations or edges. To see whether the glass itself had relaxed, each full shell's form was undone, with any missing O put back in the best of up to 25 holes. A form one hop away wasn't, and may include such a gain. It's the end of one of the lowest few hops, and others may end lower. In, Ga and Zn count as bonded to O within 2.65, 2.35 and 2.5 Å, and to H within 2.45, 2.2 and 2.25. A bond to O is broken or made if it passes that by 0.15 Å on both sides. Coordinates are in Å from the O, the vacant site, the H or the middle of two H.", "film's_making": "The film is modelled by 8 cubic, periodic and stoichiometric cells of 168 atoms, with no surface and no hydrogen of their own. A learned potential cooled each from a melt, at 270 K/ps from 1,900 to 700 K, at no pressure. r²SCAN relaxed the cells to zero pressure, though a cube keeps a shear stress of about 1 GPa, and aged them: it put a vacancy (neutral, and +2) or a proton at each O, or a hydride beside each metal atom, relaxed, undid that and relaxed again, and kept any form that was over 0.04 eV lower with no O–O or metal–metal bond. A wider search can still find lower ones. A sputtered or ALD film isn't made so, and its structure may differ.", "known_errors": "At 34 sites r²SCAN's search was repeated with twice the effort and another seed. Of their 60 forms, 49 kept their energy within 0.05 eV. Seven came out lower, by up to 0.4 eV (about 30% of r²SCAN's gap), and four higher, by up to 0.75. Forms in five compositions were relaxed again in cells eight times as large, in r²SCAN at the lower cutoff and with no new search. Some bare vacancies then gave their electrons to the band, and fell by 0.4 to 1.5 eV (30% of r²SCAN's gap or more), so the small cell can hold forms that a film wouldn't. They were all three neutral ones whose filled level lay within 0.3 eV of the conduction edge, three of 13 from there to 0.7, and seven of nine at +1 within 0.6, but none of 13 deeper forms. With electrons kept at the defect, 39 levels moved by 0.05 eV (root mean square; 4% of that gap), and 81 formation energies by 0.06, but 20 others, in which more than five atoms move over 0.5 Å, by 0.18 (15%). At the same structures, 16 r²SCAN levels differed in VASP by 0.04 eV, and 40 formation energies by 0.07 (root mean squares; 3 and 5% of the gap). From each method's conduction edge, 29 levels lay on average 0.57 eV higher in r²SCAN than in the RPA with G₀W₀'s edge, and 0.40 higher in HSE06 (19 and 14% of G₀W₀'s gap). DD-PBE0's and HISS's differed from the RPA's by 2 and 5% of it (root mean squares), though their gaps are 17% wider. Those tests were made before the hydroxyl was searched at −1. With about twice the starts its energy stayed within 0.05 eV at 17 of 24 sites, fell at six, by up to 0.3 eV (about 25% of r²SCAN's gap), and rose at one, by 0.4. A site then also starts from the whole cell's other minima, which lowered about one in eight, by a median of 0.3 eV and up to 1.2. Others may be missed by as much. In cells eight times as large, 20 forms with two electrons trapped beside one H were relaxed again too. Five of the nine whose filled level lay over r²SCAN's conduction edge or within 0.3 eV of it gave them to the band, but none of 11 deeper ones. With their electrons kept, their levels moved by 0.05 eV (root mean square; 3% of r²SCAN's gap). With the hydroxyl, 13 r²SCAN levels differed in VASP by 0.02 eV (2% of the gap), and 11 lay on average 0.57 eV over the RPA's, HSE06's 0.36 over, DD-PBE0's 0.04 under and HISS's 0.06 over (19, 12, 1 and 2% of G₀W₀'s gap). The correction for images puts its whole charge at the H, which by a model of two point charges lowers its level by about 0.02 eV.", "lab_check": "We found no measured thermodynamic level or formation energy of this defect in an amorphous film, so those and their trends with composition are unchecked. r²SCAN and HSE06 make H a shallow donor in crystalline ZnO, In₂O₃ and β-Ga₂O₃, as H or muonium is observed to be, while DD-PBE0 and HISS put its (+1/−1) level 0.3 eV under β-Ga₂O₃'s conduction edge. In dense amorphous InGaZnO₄ each method makes the lowest H⁺ stabler than the lowest H⁻ up to the conduction edge, in all eight cells, and in HSE06 no neutral atom was stable at any of 58 sites, as measured carriers and muons imply. A hydroxyl beside two trapped electrons, which was searched after that check, is stabler than the cell's lowest H⁺ at the edge in one of them in DD-PBE0 and HISS, and in none in r²SCAN or HSE06. With no bar set, H⁻'s filled level there (at the 50 or so sites where it stood out from the valence band) was on average 27% shallower in HSE06 than a measured state that grows with H but may be OH's, and 3 to 6% deeper in HISS and DD-PBE0. Five of hydrogen's harmonic wavenumbers in crystalline ZnO and In₂O₃ were 5.3% from measured ones in r²SCAN (root mean square, with the stretches' anharmonicity taken out), which just misses our bar of 5%. HSE06's gap of amorphous InGaZnO₄ is 21% under measured ones, and DD-PBE0's and HISS's are 8 to 9% over.", "cell": {"atoms": "In24 Ga24 Zn24 O96", "side_Å": 12.96, "film's_density_g/cm³": 5.75}, "site": "cell 8, site 81, an O that was chosen at random, apart from its cell's others", "cell's_gap_eV": {"r²SCAN": 1.33, "HSE06": 2.42, "DD-PBE0": 3.39, "HISS": 3.34, "HSE06, relaxed": 2.45}, "calculated_static_permittivity_in_the_correction": 12.3, "charges": [{"charge": "+1", "starting_structures": "59, of which 19 went to another place or bonding", "hydrogen_is": "a hydroxyl", "hydrogen": [{"nearest_O_Å": 0.964, "next_O_Å": 2.29, "between_those_O_Å": 2.85, "nearest_O's_metals": "Ga at 2.06 Å (5 O), Zn at 2.14 Å (5 O), In at 2.17 Å (6 O)", "Bader_charge_e": 0.55}], "from_the_chosen_site_Å": 2.94, "film's_change": {"furthest_move": "In by 0.23 Å"}, "atoms_within_3.5_Å_xyz": "H 0.00 0.00 0.00; O -0.75 -0.47 0.38; O 1.93 -1.21 -0.23; Ga 0.65 2.06 -0.92; O -1.10 2.06 -0.35; In 0.42 -2.09 1.22; Ga -2.12 0.98 0.88; O 1.94 1.55 0.32; O 0.97 0.76 -2.30; Zn -1.96 -1.24 -1.21; Ga 1.43 -1.08 -1.98; O -0.32 -1.50 -2.39; O 1.69 -0.53 2.35; Ga 2.89 -0.05 0.91; O -3.41 0.22 -0.25", "H's_wavenumbers_cm⁻¹": [3762, 903, 608], "formation_energy_eV": {"r²SCAN": -0.67, "HSE06": -0.49, "DD-PBE0": -0.09, "HISS": -0.19, "HSE06, relaxed": -0.45}, "of_which_the_images'_correction_in_r²SCAN_eV": 0.12, "to_add_for_a_free_energy_eV": {"for its H, against 0.05 bar of H₂": {"100 °C": 0.44}}}, {"charge": "0", "searched_without": "any start from the hydroxyl beside trapped electrons, which with one electron may be a form too, and the lowest", "starting_structures": "2, of which 1 trapped their charge elsewhere in the film and 1 gave electrons to the conduction band", "no_form": "r²SCAN found none here, and the hybrids weren't tried."}, {"charge": "−1", "searched_as": "H⁻ on metal", "starting_structures": "45, of which 7 went to another place or bonding and 7 gave electrons to the conduction band", "hydrogen_is": "H on metal", "hydrogen": [{"nearest_O_Å": 2.48, "its_metals": "In at 1.85 Å (5 O), In at 1.93 Å (5 O)", "Bader_charge_e": -0.47}], "from_the_chosen_site_Å": 3.39, "film's_change": {"furthest_move": "O by 0.68 Å", "move_over_0.5_Å": "1 O and 1 In", "bonds_broken": "1 In–O and 1 Zn–O", "bonds_made": "2 In–O and 1 Zn–O"}, "atoms_within_3.5_Å_xyz": "H 0.00 0.00 0.00; In 1.43 0.80 -0.85; In -1.33 -1.21 -0.72; O -2.32 0.17 0.85; In -0.94 1.71 1.68; O 1.06 2.28 0.66; O 0.04 -2.69 0.31; O 0.92 -0.34 -2.53; O 2.58 -0.86 0.24; O -2.02 0.30 -1.97; O -0.31 0.29 3.02; Zn 1.67 -2.37 1.31; O 0.70 2.36 -2.23; O -1.78 2.93 0.13", "H's_wavenumbers_cm⁻¹": [1598, 931, 655], "highest_filled_Kohn–Sham_level_with_over_8%_on_H,_where_near_or_over_the_valence_edge_eV": {"HSE06": -2.21, "DD-PBE0": -3.17, "HISS": -3.06, "HSE06, relaxed": -2.24}, "formation_energy_eV": {"r²SCAN": 0.93, "HSE06": 0.85, "DD-PBE0": 0.45, "HISS": 0.6, "HSE06, relaxed": 0.83}, "of_which_the_images'_correction_in_r²SCAN_eV": 0.09, "a_lower_form_one_hop_away": {"hop": "from H on metal to a hydroxyl", "barrier_in_r²SCAN_eV": 1.01, "formation_energy_eV": {"r²SCAN": 0.51, "HSE06": 0.47, "DD-PBE0": 0.13, "HISS": 0.47}}, "to_add_for_a_free_energy_eV": {"for its H, against 0.05 bar of H₂": {"100 °C": 0.31}}}, {"charge": "−1", "searched_as": "a hydroxyl beside two trapped electrons", "starting_structures": "96, of which 40 gave electrons to the conduction band, 12 went to another place or bonding and 9 trapped their charge elsewhere in the film", "hydrogen_is": "a hydroxyl", "hydrogen": [{"nearest_O_Å": 0.976, "next_O_Å": 1.85, "between_those_O_Å": 2.6, "nearest_O's_metals": "In at 2.31 Å (4 O), In at 2.40 Å (6 O), In at 2.46 Å (7 O), In at 2.57 Å (6 O)", "Bader_charge_e": 0.57}], "trapped_electrons": {"of_the_highest_filled_level": "In with 4 O has 28% (and gains 0.78 e), In with 4 O has 9% (and gains 0.26 e)", "closest_of_those_metals": "In–In at 3.05 Å, against 3.81 in the perfect film"}, "from_the_chosen_site_Å": 2.55, "film's_change": {"furthest_move": "O by 1.20 Å", "move_over_0.5_Å": "1 O and 1 In", "bonds_broken": "2 In–O", "bonds_made": "2 In–O"}, "atoms_within_3.5_Å_xyz": "H 0.00 0.00 0.00; O -0.58 -0.12 0.77; O 1.59 -0.81 -0.48; Zn 1.91 1.14 -0.49; In 1.18 -1.59 1.50; O -1.85 -0.20 -1.75; In -1.66 -1.99 -0.06; O 1.10 2.38 0.72; O 0.70 1.30 -2.30; In -2.41 1.24 -0.42; In -0.18 1.73 2.34; O 1.54 0.11 2.71; Ga -0.62 0.22 -3.17; O 0.09 -3.24 0.62; Ga 2.19 -1.64 -1.96; O -2.18 2.08 1.52; O -1.24 3.11 -0.79", "H's_wavenumbers_cm⁻¹": [3520, 916, 817], "trapped_electrons'_Kohn–Sham_level_eV": {"r²SCAN": -0.38, "HSE06": -0.95, "DD-PBE0": -1.81, "HISS": -1.43, "HSE06, relaxed": -1.03}, "formation_energy_eV": {"r²SCAN": 1.06, "HSE06": 0.86, "DD-PBE0": 0.47, "HISS": 0.66, "HSE06, relaxed": 0.83}, "of_which_the_images'_correction_in_r²SCAN_eV": 0.11, "to_add_for_a_free_energy_eV": {"for its H, against 0.05 bar of H₂": {"100 °C": 0.44}}, "relaxed_at_+1,_in_r²SCAN_at_the_lower_cutoff": {"over_the_form_given_at_+1_eV": 0.32, "film's_furthest_atom_from_its_first_place_Å": 0.25}}], "level_(+1/−1)_from_the_conduction_edge_eV": {"r²SCAN": 0.8, "HSE06": 0.67, "DD-PBE0": 0.27, "HISS": 0.4, "HSE06, relaxed": 0.64}, "that_level_with_each_form_at_−1_eV": {"searched as H⁻ on metal": {"r²SCAN": 0.8, "HSE06": 0.67, "DD-PBE0": 0.27, "HISS": 0.4, "HSE06, relaxed": 0.64}, "searched as a hydroxyl beside two trapped electrons": {"r²SCAN": 0.86, "HSE06": 0.68, "DD-PBE0": 0.28, "HISS": 0.42, "HSE06, relaxed": 0.64}}, "that_level_with_the_lower_forms_one_hop_away_eV": {"r²SCAN": 0.59, "HSE06": 0.48, "DD-PBE0": 0.11, "HISS": 0.33}, "stable_charge_at_the_conduction_edge,_before_any_hop": {"r²SCAN": "+1", "HSE06": "+1", "DD-PBE0": "+1", "HISS": "+1", "HSE06, relaxed": "+1"}, "those_methods_agree_on_it": true, "repeats": [{"method": "Exact exchange with RPA correlation in our DFT code, on r²SCAN's orbitals, with a screening cutoff of 200 eV and at the same k-point and structures. The program warns of so coarse a mesh, but in one InGaZnO₄ cell a 2×2×2 one moved a level and two barriers by under 0.01 eV (about 1% of a barrier). The gap and the edge are G₀W₀'s, on r²SCAN, with a 2×2×2 mesh and a screening cutoff of 100 eV, and the images' correction is r²SCAN's.", "cell's_gap_eV": 2.81, "level_(+1/−1)_with_the_first_form_at_−1,_from_the_conduction_edge_eV": 0.2}], "notes": ["In the second form at −1, a start whose charge was trapped further off, and so doesn't count as this defect's, lay 0.1 eV lower in the search."], "note_on_the_runs": "A run of rough relaxations has up to four, with the time of all and the steps of the longest.", "run_times": ["rough r²SCAN relaxations of a search, in our DFT code, 32 runs (168 to 169 atoms): 49 to 565 s each on 8 vCPUs (AMD EPYC).", "relaxations with a learned potential, and not DFT, 2 runs (169 atoms): 8 to 15 s each on one shared H100.", "r²SCAN relaxation and single point, in our DFT code, 4 runs (168 to 169 atoms): 244 to 320 s each on 8 vCPUs (AMD EPYC, Intel Xeon).", "single points in HSE06, DD-PBE0, HISS, with the search for lower states, in our DFT code, 3 runs (168 to 169 atoms): 37 to 50 s each on one H200.", "HSE06 relaxation and single point, in our DFT code, 3 runs (168 to 169 atoms): 20 to 22 s each on one H200.", "r²SCAN force constants by finite differences, in our DFT code, 3 runs (169 atoms): 216 to 713 s each on 8 vCPUs (AMD EPYC).", "the molecule H₂ in each method, in our DFT code (2 atoms): 52 s on one H200.", "rough r²SCAN relaxations of a search, in our DFT code, 26 runs (168 to 169 atoms): 169 to 2,473 s each on 4 vCPUs (AMD EPYC, Intel Xeon).", "single points in HSE06, DD-PBE0, HISS, with the search for lower states, in our DFT code (169 atoms): 57 s on one H100.", "HSE06 relaxation and single point, in our DFT code (169 atoms): 41 s on one H100.", "single point with r²SCAN, then GW, in our DFT code (168 atoms): 38 s on one H200.", "single point with r²SCAN, then the RPA, in our DFT code, 2 runs (169 atoms): 86 to 89 s each on one H200.", "single points in r²SCAN, HSE06, DD-PBE0, HISS, with the search for lower states, in our DFT code (168 atoms): 117 s on one H200.", "single points in HSE06, with the search for lower states, in our DFT code (168 atoms): 37 s on one H200."]}